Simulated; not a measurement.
{"film": "amorphous ZnSnO₃", "guest": "Rh", "method": "Plane-wave PAW DFT in our DFT code, at Γ, in fixed periodic cells with one added atom of the guest. Many starts were proposed by a learned potential, and r²SCAN found every structure here, with a cutoff of 330 eV, coarse grids and a held total spin. Energies are single points at those structures, with a free spin and the program's search for lower electronic states, in r²SCAN, r²SCAN+rVV10 and PBEsol at 570 eV, and in HSE06 and DD-PBE0 at 510 eV. (The cutoffs are smooth, and the program's warnings quote their upper ends, 10% higher.) Another method may prefer another site, spin or path than r²SCAN's. DD-PBE0 is PBE0 with 1/ε∞ of exact exchange, here 0.24. A full shell with a wide gap was tested for a magnetic state only in r²SCAN. There is no spin–orbit coupling, and no thermal or zero-point term. A cell's highest filled and lowest empty Kohn–Sham levels are given where they lie at the guest, shifted for its images, which can put them outside the gap.", "cells": "The film is modelled by 6 periodic cells, with no surface, which were chosen from 8 for a low energy and a wide gap. First the learned potential PET-MAD-S 1.6 quenched them from the melt at a median rate of about 60 K/ps, with springs to keep hot anions from pairing. r²SCAN, in an earlier build of our DFT code, then aged each by keeping whichever of over 100 local disturbances lowered it, and r²SCAN+rVV10 relaxed it to zero stress. This record uses 2 of them.", "check_against_measurements": "We found no measured energy of solution or charge level to check these against. Ten ions' bonds in silica, two silicate glasses and As₂Se₃ were a mean of 3.7% from those in X-ray absorption, and mostly too long, which missed our mark of 3%. The measured ions have compensating charges nearby, which these lack, and six are in a glass of another composition.", "known_errors": "Cells scatter by a median 0.14 eV, and in 10 trials another seed's first search moved the stablest energy by a mean of 0.15 eV (each about 6% of a typical one), and at worst by 0.65 eV. In cells four times as large, 9 energies at charge +1 moved by a mean of 0.02 eV (about 1%), 16 at +2 by 0.10 eV (2%), and 10 at higher charges by 0.25 eV (5%), and at worst by 0.53 eV. About a tenth of charged sites have a potential that is centred away from the guest, and can be further off. VASP's r²SCAN, at the same structures, differed from 21 energies of solution by a mean of 0.04 eV (1.5%). A search twice as hard found a site over 0.1 eV lower for 16 of 81 charges, and ended that much higher for 3. Real films have rarer and deeper sites, and other defects, than a few small cells do, and their density may differ.", "film_alone": {"atoms_in_a_cell": {"O": 63, "Sn": 21, "Zn": 21}, "density_g_per_cm3": 6.42, "r²SCAN_permittivity_at_Γ_as_a_median_of_three_cells": {"static": 15.03, "optical": 4.12}, "gap_at_Γ_eV": {"r²SCAN": 1.27, "r²SCAN+rVV10": 1.23, "PBEsol": 0.72, "HSE06": 2.41, "DD-PBE0": 3.04}}, "definitions": "An energy of solution is that of moving one atom from its own crystal (fcc Rh, relaxed in each semilocal method on a dense mesh), or from the vacuum, to the lowest site found in a cell. Any electrons go to or from the middle of that method's gap. A real contact sets another Fermi level, and each eV higher adds the charge × 1 eV, so a negative energy needn't mean that the metal dissolves. A charge is the whole cell's, and needn't be the guest's oxidation state. Its images are corrected by Kumagai and Oba's scheme. Charges from −1 to +3 were tried. A learned potential relaxed over 100 starts in a cell, in its voids and its bonds, and at each charge r²SCAN relaxed the lowest few and some others. In cell 1 r²SCAN also started from low sites found there for Ir, Al and Co. In cell 2 r²SCAN also started from low sites found there for Co, Ir and Al. The guest replaces no atom, so a slow reaction with the film could end lower. A charge has values only if r²SCAN leaves no loose electron, hole or spin in the film in at least half of the cells, though the film's own bonds may take up or give a pair of electrons. A level under 0 or over the gap lies in a band. Two of the film's atoms count as bonded up to 0.33 Å over their covalent radii's sum, unless both are Si, Ge, B or P and they share two or more N, O or C neighbours. A bond is listed as broken or made only if their distance also changes by over 0.5 Å, and a metal's contacts with metals, Si or Ge aren't listed.", "stablest_charge_at_mid-gap": {"r²SCAN": "+3", "r²SCAN+rVV10": "+3", "PBEsol": "+3", "HSE06": "+3", "DD-PBE0": "+3"}, "its_mean_energy_of_solution_eV": {"from_its_crystal": {"r²SCAN": -0.49, "r²SCAN+rVV10": -0.66, "PBEsol": -0.66}, "from_the_free_atom": {"r²SCAN": -5.9, "r²SCAN+rVV10": -6.45, "PBEsol": -7.33, "HSE06": -6.06, "DD-PBE0": -6.12}}, "references'_moments_μB": {"the_free_atom": 3.0}, "mean_charge_levels_over_the_valence_edge_eV": {"r²SCAN": {"+3/−1": 1.41}, "r²SCAN+rVV10": {"+3/−1": 1.39}, "PBEsol": {"+3/−1": 1.08}, "HSE06": {"+3/−1": 2.39}, "DD-PBE0": {"+3/−1": 2.72}}, "methods_agree_on": {"the_stablest_charge": true, "the_sign_from_its_crystal": true, "the_sign_from_the_free_atom": true}, "by_charge": {"−1": {"mean_from_its_crystal_eV": {"r²SCAN": 2.6, "r²SCAN+rVV10": 2.44, "PBEsol": 2.21}, "mean_from_the_free_atom_eV": {"r²SCAN": -2.81, "r²SCAN+rVV10": -3.35, "PBEsol": -4.46, "HSE06": -1.31, "DD-PBE0": -1.31}, "r²SCAN_lowest_sites": {"cell 1": {"from_its_crystal_eV": 2.73, "charge_correction_in_that_eV": 0.09, "film's_bonds_changed": {"broken": {"Zn–O": 2, "Sn–O": 3}, "made": {"Sn–O": 1, "Zn–O": 2}}, "neighbours_Å": "O 2.02, O 2.10, O 2.21, Sn 2.51, O 2.52, Sn 2.53", "guest's_Bader_charge_e": 0.3, "cell's_moment_μB": 0, "highest_filled_level": {"over_the_film's_valence_edge_eV": 1.13, "share_on_the_guest": 0.55}, "atoms_within_3.6_Å_of_the_guest_xyz": "O 0.82 0.85 -1.64; O -1.05 -0.92 1.57; O 1.13 -1.85 -0.44; Sn -1.59 -0.59 -1.85; O 2.35 -0.02 0.89; Sn -0.38 2.43 0.58; Zn 2.52 0.13 -1.06; Zn -2.69 0.04 1.08; Zn -1.00 -2.83 1.00; O 1.69 2.64 0.53; O -1.64 -2.59 -1.00; O -2.18 1.89 1.52; O 0.80 1.17 2.94; O -3.26 -0.22 -0.80; Sn 2.42 -2.05 1.16; Sn -0.18 -0.50 3.38; O 0.95 -2.14 2.54; O -0.80 3.26 -1.23; O -0.33 -1.78 -3.11"}, "cell 2": {"from_its_crystal_eV": 2.47, "charge_correction_in_that_eV": 0.04, "film's_bonds_changed": {"broken": {"Sn–O": 1, "Zn–O": 1}, "made": {"Zn–O": 2}}, "neighbours_Å": "O 2.00, O 2.07, O 2.09, Sn 2.49, O 2.62", "guest's_Bader_charge_e": 0.55, "cell's_moment_μB": 0, "lowest_empty_level": {"over_the_film's_valence_edge_eV": 2.42, "share_on_the_guest": 0.4}, "atoms_within_3.6_Å_of_the_guest_xyz": "O 0.59 -1.85 0.47; O -0.59 1.93 -0.46; O 0.19 0.69 1.97; Sn 2.44 0.49 -0.11; O -2.07 -1.51 -0.55; Zn 0.54 -2.17 -1.41; Zn -1.19 2.07 1.47; O -0.26 -0.86 -2.72; Zn -2.14 -0.27 -2.09; Zn 0.93 2.93 -1.16; O -2.85 0.97 1.35; Zn 1.10 0.57 -3.09; O 2.23 1.72 -1.81; Zn -3.05 -1.12 1.14; O 2.58 2.04 1.05; O 3.07 -0.70 1.56; Sn -0.66 -0.54 3.44; O -1.83 -1.93 2.41"}}}, "+3": {"mean_from_its_crystal_eV": {"r²SCAN": -0.49, "r²SCAN+rVV10": -0.66, "PBEsol": -0.66}, "mean_from_the_free_atom_eV": {"r²SCAN": -5.9, "r²SCAN+rVV10": -6.45, "PBEsol": -7.33, "HSE06": -6.06, "DD-PBE0": -6.12}, "r²SCAN_lowest_sites": {"cell 1": {"from_its_crystal_eV": -0.19, "charge_correction_in_that_eV": 0.77, "film's_bonds_changed": {"broken": {"Zn–O": 5}, "made": {"Zn–O": 6}}, "neighbours_Å": "O 1.98, O 2.00, O 2.02, O 2.03, O 2.06, O 2.39", "guest's_Bader_charge_e": 1.43, "cell's_moment_μB": 0, "highest_filled_level": {"over_the_film's_valence_edge_eV": 0.17, "share_on_the_guest": 0.53}, "atoms_within_3.6_Å_of_the_guest_xyz": "O -1.76 -0.04 -0.92; O 1.50 -0.68 1.12; O -1.08 -1.06 1.34; O 0.72 -1.51 -1.15; O 1.14 1.17 -1.26; O -0.78 1.72 1.46; Zn -2.37 -1.74 -0.03; Sn 0.44 -2.06 2.21; Zn -1.91 0.33 2.75; O 2.24 2.15 1.32; Zn 0.47 2.16 -2.74; Sn 2.86 2.01 -0.63; Zn 2.20 -0.27 -2.78; Zn 2.17 -2.77 -0.62; Sn -0.28 -2.16 -2.83; Sn 2.87 0.33 2.10"}, "cell 2": {"from_its_crystal_eV": -0.79, "charge_correction_in_that_eV": 1.05, "film's_bonds_changed": {"broken": {"Zn–O": 18, "Sn–O": 4}, "made": {"Sn–O": 5, "Zn–O": 20}}, "neighbours_Å": "O 1.97, O 1.99, O 2.03, O 2.04, O 2.09, O 2.21", "guest's_Bader_charge_e": 1.33, "cell's_moment_μB": 0, "highest_filled_level": {"over_the_film's_valence_edge_eV": -0.01, "share_on_the_guest": 0.61}, "atoms_within_3.6_Å_of_the_guest_xyz": "O 1.63 -0.91 -0.63; O 1.40 1.11 0.88; O 0.25 -1.13 1.67; O -1.09 -1.27 -1.17; O -1.81 0.63 0.83; O -0.31 1.30 -1.75; Zn 2.20 -0.63 1.33; Zn -2.63 -1.06 0.09; Zn 0.70 -2.43 -1.48; Sn -1.91 2.21 -0.49; Zn 2.70 0.52 -1.33; Sn -1.40 -0.14 -2.90; O -0.59 3.16 0.75; Sn 0.86 2.55 2.13; Zn -0.05 -3.14 1.50; Sn -0.52 -0.57 3.46; O -2.01 -2.59 1.40"}}}}, "charges_with_no_value": {"0": "In r²SCAN an electron lies in the film, away from the guest, in most or all of the cells.", "+1": "In r²SCAN an electron lies in the film, away from the guest, in most or all of the cells.", "+2": "In r²SCAN an electron lies in the film, away from the guest, in most or all of the cells."}, "doubts": ["Some of these results are doubtful; see the notes after them."], "notes_on_the_results": {"doubts": ["At charge −1 in cell 2, in r²SCAN, r²SCAN+rVV10, HSE06 and DD-PBE0, an electron lies in the film, away from the guest.", "At charge −1 in cell 2, the program questions the state or energy in HSE06 and DD-PBE0 (gap_may_close)."]}, "run_times": ["the guest's starting places, by geometry alone, 2 runs: 5 to 11 s each on 4 vCPUs (AMD EPYC 9755, Intel Xeon).", "relaxations with a learned potential, and not DFT, 20 runs (106 atoms): 6 to 19 s each on one shared H100.", "relaxations at each charge, in r²SCAN at the searches' cutoff, in our DFT code, 2 runs (106 atoms): 133 to 214 s each on one H100.", "relaxations at each charge, in r²SCAN at the searches' cutoff, in our DFT code, 6 runs (106 atoms): 305 to 832 s each on 4 vCPUs (AMD EPYC, AMD EPYC 9755).", "single points in r²SCAN, then r²SCAN+rVV10, then PBEsol, with the search for lower states, in our DFT code, 6 runs (105 to 106 atoms): 123 to 345 s each on 8 vCPUs (AMD EPYC, AMD EPYC 9755).", "single points in HSE06, then DD-PBE0, with the search for lower states, in our DFT code, 2 runs (105 atoms): 32 to 37 s each on one H200.", "relaxations of the film with the guest taken out, in r²SCAN at the searches' cutoff, in our DFT code, 3 runs (105 atoms): 266 to 485 s each on 4 vCPUs (AMD EPYC, AMD EPYC 9755).", "single points in r²SCAN, with the search for lower states, in our DFT code, 3 runs (105 atoms): 61 to 133 s each on 8 vCPUs (AMD EPYC 9755).", "single points in HSE06, then DD-PBE0, with the search for lower states, in our DFT code, 4 runs (106 atoms): 36 to 53 s each on one H100.", "the free atom in r²SCAN, in our DFT code (1 atoms): 34 s on 8 vCPUs (AMD EPYC).", "the free atom in r²SCAN+rVV10, in our DFT code (1 atoms): 91 s on 8 vCPUs (Intel Xeon).", "the free atom in PBEsol, in our DFT code (1 atoms): 21 s on 8 vCPUs (AMD EPYC).", "the free atom in HSE06, in our DFT code (1 atoms): 59 s on 8 vCPUs (Intel Xeon).", "the free atom in DD-PBE0, in our DFT code (1 atoms): 31 s on 8 vCPUs (AMD EPYC).", "the guest's own crystal, relaxed in r²SCAN, in our DFT code (1 atoms): 12 s on 8 vCPUs (AMD EPYC).", "the guest's own crystal, relaxed in r²SCAN+rVV10, in our DFT code (1 atoms): 25 s on 8 vCPUs (Intel Xeon).", "the guest's own crystal, relaxed in PBEsol, in our DFT code (1 atoms): 13 s on 8 vCPUs (AMD EPYC)."]}